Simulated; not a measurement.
{"formula": "Sr3RhCu", "space_group": "P2_1/m", "property": "Bader charges", "method": {"name": "r²SCAN, with Bader's analysis of the density", "program": "our DFT code", "known_error": "In our tests on over 100 crystals, our DFT code's and VASP's mean charges of an element differed by 0.01 e in the median, and by about 0.3 e at most, in perchlorates, where our DFT code's match a calculation with all the electrons."}, "notes": ["Sites are numbered by element in the order of the structure's list, and are given only where an element's atoms differ by 0.05 e or more.", "A Bader charge is not an oxidation state: in a salt it's usually smaller, and in an alloy it also counts how the atoms share the space.", "Our own script averages the atoms' charges, and gives any maximum of the density on a bond between two like atoms of a non-metal or metalloid to those atoms.", "Electrons between the atoms, as in an electride, count as an atom's unless the density has a maximum there."], "structure": {"cell": {"a": 7.145, "b": 4.248, "c": 10.675, "beta": 100.65}, "sites": [["Sr", "2e", 0.2172, 0.25, 0.0716], ["Sr", "2e", 0.2503, 0.25, 0.4362], ["Sr", "2e", 0.7612, 0.25, 0.2416], ["Rh", "2e", 0.923, 0.25, 0.7667], ["Cu", "2e", 0.5714, 0.25, 0.723]], "relaxed_in": "r²SCAN", "starting_structure": "a calculated one from the Alexandria database"}, "values": {"mean_charges_e": {"Sr": 1.14, "Rh": -2.09, "Cu": -1.34}, "charges_of_unlike_sites_e": {"Sr1": 1.13, "Sr2": 1.18, "Sr3": 1.12}, "mean_basin_volumes_Å3": {"Sr": 25.6, "Rh": 43.4, "Cu": 38.9}}, "ground_state": {"method": "r²SCAN", "program": "our DFT code", "energy_above_hull_meV_per_atom": 66, "magnetic_order": "none"}, "run_times": {"this_property": ["Our DFT code, r²SCAN single point with Bader charges (10 atoms, 294 k-points): 17 s on 16 vCPUs (AMD EPYC)."]}}